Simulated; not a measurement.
{"formula": "NaTl3Cr2O8", "space_group": "P-3m1", "property": "relaxed structure and formation energy", "method": {"name": "r²SCAN", "program": "our DFT code", "known_error": "On oxides and halides in our tests, it missed measured formation enthalpies by 0.07 eV per atom and volumes by 1% on average. Its competing phases and elements may have used any of our builds. Put on one zero, their energies agreed within 0.13 meV per atom in nine of ten, but about one magnetic run in fifty ended in another state."}, "notes": ["A learned potential took the relaxation's first steps, and DFT finished it. No distortion of lower symmetry was looked for, except any that an order of spins or orbitals brings, so the crystal may be unstable against one.", "The values with spin–orbit coupling rest on a further run, with no atom moved. All the others leave it out. In our tests on six compounds, our DFT code and VASP differed by 0.01 eV per atom on average in the coupling's effect on the formation energy.", "The hull is built from a list of measured and predicted phases of these elements, in the same method. Most of those were relaxed by a learned potential and then loosely by DFT, which in a few left the potential's cell as it was.", "In our tests the cohesive energies of 22 transition metals missed by 0.4 eV per atom on average, and a compound carries its elements' errors in proportion.", "Without spin–orbit coupling, which lowers free atoms of Tl, Pb, Bi and Po, the cohesive energy is too high.", "A label such as Tl1 counts that element's sites, in the structure's order.", "Our list of phases has no other structure of this formula, so none was compared.", "In a chromate or an alkali metal's vanadate, the gap in r²SCAN can be too wide, as four were by 15 to 23% in our tests."], "values": {"formation_energy_eV_per_atom": -1.682, "energy_above_hull_meV_per_atom": 0, "cohesive_energy_eV_per_atom": 4.33, "band_gap_eV": 2.56, "gap_is_direct": false, "least_direct_gap_eV": 2.72, "density_g_per_cm3": 6.3, "volume_Å3_per_atom": 16.35, "magnetic_order": "none", "formation_energy_with_spin_orbit_eV_per_atom": -1.642, "band_gap_with_spin_orbit_eV": 2.46, "least_direct_gap_with_spin_orbit_eV": 2.63, "dimensions_of_bonding": 3, "is_polar": false, "nearest_neighbours_Å": {"Cr–O": 1.63, "Na–O": 2.44, "Tl–O": 2.56}, "neighbours": {"Na": "6 O at 2.44 Å [NaO₆ octahedron, angles 81 to 99°]", "Tl1": "12 O (6 at 2.89 and 6 at 3.39 Å)", "Tl2": "7 O (1 at 2.56 and 6 at 2.95 Å) [3 more O at 3.31 Å]", "Cr": "4 O (1 at 1.63 and 3 at 1.65 Å) [CrO₄ tetrahedron]", "O1": "1 Cr at 1.63 Å and 4 Tl (1 at 2.56 and 3 at 3.39 Å)", "O2": "1 Cr at 1.65 Å, 1 Na at 2.44 Å and 3 Tl (1 at 2.89 and 2 at 2.95 Å)"}, "shortest_distances_of_other_pairs_Å": {"Tl–Cr": 3.48, "Na–Tl": 3.63}, "lowest_mixture_of_other_formulas": [{"formula": "Tl2CrO4", "space_group": "C2/m", "share_of_atoms": 0.75, "formation_energy_eV_per_atom": -1.543, "structure_is_from": "the Materials Project"}, {"formula": "Na2CrO4", "space_group": "Cmcm", "share_of_atoms": 0.25, "formation_energy_eV_per_atom": -2.063, "structure_is_from": "the Materials Project"}], "energy_above_that_mixture_meV_per_atom": -9}, "structure": {"cell": {"a": 5.868, "c": 7.675}, "sites": [["Na", "1a", 0, 0, 0], ["Tl", "1b", 0, 0, 0.5], ["Tl", "2d", "1/3", "2/3", 0.1715], ["Cr", "2d", "1/3", "2/3", 0.7176], ["O", "2d", "1/3", "2/3", 0.5054], ["O", "6i", 0.1805, 0.8195, 0.791]], "relaxed_in": "r²SCAN", "before_relaxation": {"source": "a calculated one from the Alexandria database", "space_group": "P-3m1", "cell": {"a": 6.011, "c": 7.786}, "sites": [["Na", "1a", 0, 0, 0], ["Tl", "1b", 0, 0, 0.5], ["Tl", "2d", "1/3", "2/3", 0.1752], ["Cr", "2d", "1/3", "2/3", 0.7198], ["O", "2d", "1/3", "2/3", 0.5076], ["O", "6i", 0.1815, 0.8185, 0.7927]]}}, "notes_on_the_results": {"notes": ["Through its 6 O, Na shares faces with 2 Tl, edges with 6 Tl, and corners with 6 Cr. Through its 12 O, Tl1 shares faces with 2 Na and 6 Tl, and edges with 6 Tl and 6 Cr. Through its 7 O, Tl2 shares faces with 3 Tl, edges with 3 Na and 3 Cr, and corners with 6 Tl and 1 Cr. Through its 4 O, Cr shares edges with 6 Tl, and corners with 3 Na and 1 Tl.", "The formation energy is relative to bcc Na, hcp Tl, antiferromagnetic bcc Cr and O₂ molecules.", "No moments survive from a start with parallel spins.", "The band gap is indirect, from Γ to A. The least direct gap lies at Γ."]}, "run_times": {"relaxation_and_ground_state": ["The learned potential PET-OMat, first guess at the structure, which DFT may not use (14 atoms): 10 s on 4 vCPUs (AMD EPYC).", "Our DFT code, r²SCAN single point, 2 runs (14 atoms, 36 k-points): 3 s and 13 s (spin-polarised) on 4 vCPUs.", "Our DFT code, r²SCAN relaxation (14 atoms, 36 k-points, 7 steps): 19 s on 4 vCPUs (Intel Xeon).", "Our DFT code, r²SCAN relaxation (14 atoms, 240 k-points, 2 steps): 10 s on 16 vCPUs (Intel Xeon).", "Our DFT code, r²SCAN single point with band energies, 3 runs (14 atoms, 48 k-points): from 4 s to 11 s (both of those: bands at 6 k-points) on 4 vCPUs, summing to 21 s.", "Our DFT code, r²SCAN+SOC single point with band energies (14 atoms, 36 k-points, bands at 9 k-points): 8 s on 16 vCPUs (Intel Xeon).", "Together these used 9.2 vCPU-minutes."]}}